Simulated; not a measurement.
{"formula": "C32H28F6N8O4Zn", "space_group": "P-1", "property": "band gap under pressure", "method": {"name": "r²SCAN+rVV10, from cells of slightly less and more volume with the shape and atoms relaxed, at 0 K", "program": "dft", "known_error": "In our tests of r²SCAN on nine mostly stiff crystals without moments, the gap's dE/d ln V was on average 1.0 eV from the measured one and its dE/dP 7 meV per GPa, though a soft crystal's error per GPa can be many times that."}, "notes": ["Its molecules, chains or layers are only weakly bound to one another, so the modulus, and any slope per GPa, is rough.", "The remaining notes are on the crystal's structure and ground state.", "The gap in r²SCAN+rVV10 is typically 20 to 30% too narrow, by our tests."], "caution": "Some of these results are doubtful; see the notes after them.", "structure": {"cell": {"a": 8.549, "b": 9.189, "c": 11.257, "alpha": 83.12, "beta": 69.02, "gamma": 68.01}, "sites": [["Zn", "1a", 0, 0, 0], ["C", "2i", 0.0108, 0.3094, 0.3957], ["C", "2i", 0.018, 0.184, 0.2063], ["C", "2i", 0.0958, 0.6302, 0.0623], ["C", "2i", 0.1036, 0.9067, 0.608], ["C", "2i", 0.1063, 0.9844, 0.703], ["C", "2i", 0.1611, 0.5715, 0.5238], ["C", "2i", 0.2204, 0.5133, 0.103], ["C", "2i", 0.2278, 0.5923, 0.3933], ["C", "2i", 0.2574, 0.4424, 0.58], ["C", "2i", 0.2694, 0.7339, 0.0894], ["C", "2i", 0.3583, 0.0917, 0.8795], ["C", "2i", 0.3898, 0.4853, 0.3182], ["C", "2i", 0.4188, 0.3354, 0.5053], ["C", "2i", 0.4676, 0.5081, 0.1774], ["C", "2i", 0.4843, 0.3565, 0.3749], ["C", "2i", 0.4674, 0.9915, 0.2329], ["O", "2i", 0.2606, 0.0107, 0.9149], ["O", "2i", 0.3383, 0.2202, 0.9177], ["N", "2i", 0.0232, 0.8004, 0.6673], ["N", "2i", 0.0306, 0.9262, 0.8184], ["N", "2i", 0.1283, 0.7673, 0.0537], ["N", "2i", 0.3292, 0.5814, 0.12], ["H", "2i", -0.0159, 0.6263, 0.0408], ["H", "2i", 0.0897, 0.3663, 0.3213], ["H", "2i", 0.0926, 0.2423, 0.4532], ["H", "2i", 0.0885, 0.2484, 0.1352], ["H", "2i", 0.1535, 0.914, 0.5058], ["H", "2i", 0.1597, 0.0755, 0.6963], ["H", "2i", 0.1518, 0.6929, 0.35], ["H", "2i", 0.2058, 0.4259, 0.682], ["H", "2i", 0.2498, 0.3889, 0.1131], ["H", "2i", 0.3329, 0.814, 0.0929], ["H", "2i", 0.3913, 0.7288, 0.6836], ["H", "2i", 0.444, 0.6053, 0.8694], ["H", "2i", 0.4936, 0.2346, 0.5482], ["H", "2i", 0.4539, 0.4159, 0.8416], ["F", "2i", 0.3475, 0.9185, 0.2678], ["F", "2i", 0.3829, 0.1398, 0.2031], ["F", "2i", 0.4954, 0.999, 0.662]], "relaxed_in": "r²SCAN+rVV10", "starting_structure": "a measured one from the Crystallography Open Database"}, "values": {"gap_slope_with_pressure_meV_per_GPa": -63.0, "gap_slope_with_log_volume_eV": 0.84, "least_direct_gap_slope_with_log_volume_eV": 0.89, "hydrostatic_bulk_modulus_GPa": 13.3}, "ground_state": {"method": "r²SCAN+rVV10", "program": "dft", "energy_above_hull_meV_per_atom": 280, "band_gap_eV": 4.39, "magnetic_order": "none"}, "notes_on_the_results": {"notes": ["With 2% less and more volume (steps of 0.02 in ln V), and the shape and atoms relaxed, the pressure changes by +0.28 and −0.26 GPa, which is a bulk modulus of 13.3 GPa. Each 1% of volume changes a by 0.60%, b by 0.25% and c by 0.40%, and the angles too.", "The r²SCAN+rVV10 gap changes by −18 meV when squeezed and by +15 meV when stretched, so dE/d ln V is 0.84 eV and dE/dP is −63.0 meV per GPa.", "The least direct gap changes by −18 meV when squeezed and by +17 meV when stretched, so its dE/d ln V is 0.89 eV and its dE/dP is −66.5 meV per GPa.", "A slope of under 1 eV in the volume is within the method's error, so even its sign is unsure."]}, "run_times": {"this_property": ["r²SCAN+rVV10 relaxation in a fixed cell, 11 runs (79 atoms, 60 k-points): from 54 s (1 step) to 6.1 min (11 steps) on 16 vCPUs, summing to 33 min.", "r²SCAN+rVV10 single point with band energies, 3 runs (79 atoms, 18 k-points, bands at 66 k-points): 34 to 72 s each on 16 vCPUs (Intel Xeon), summing to 2.8 min.", "Together these used 9.6 vCPU-hours."]}}